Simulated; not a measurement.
{"material": "amorphous ScTaO₄ on SiGe", "family": "amorphous insulators on silicon, germanium and other cubic channels", "design": {"channel": "SiGe", "host": "Ta", "guest": "Sc", "share": 0.5, "nitrogen": 0}, "what": "one cell of amorphous ScTaO₄", "formula": "Sc17Ta17O68", "method": "Quenched from the melt with the learned potential PET-MAD, which also gave the vibrations, and relaxed with its cell in r²SCAN (our DFT code). The gap with vibrations is from one snapshot, so its difference from the gap at rest is noisy. A gap is at Γ. It passes over one filled level for every 20 anions, and up to as many empty ones that are spread over fewer than ten atoms. The optical permittivity is from r²SCAN in VASP.", "check_against_measurements": {"summary": "This method failed its check, against internal photoemission from one group on 12 channels and photoemission from seven groups on silicon. Between channels, a change in the insulator's conduction edge over the channel's valence edge was 0.68 eV off (root mean square), where 0.5 was allowed and predicting no change gives 0.70. A change of insulator was 0.69 eV off for electrons, against 0.64, and 0.87 for holes, against 0.92. Without silica, both were about twice as far off as predicting no change. Against internal photoemission, the conduction edges of insulators other than silica lay 0.5 eV too low on silicon, on average, and 0.5 eV too high on germanium. Barriers for holes were 0.7 eV too high on average, and Al₂O₃'s and HfO₂'s on silicon 0.9 to 2.3 eV too high. Nine of the alloy channels weren't compared, SiGe among them. The channel's gap, which the barrier for electrons subtracts, is unchecked, as are the density, the permittivity and the bonds.", "properties": {}}, "caveats": ["By our own rule, a cell is partly crystallised if its cations' strongest Bragg peak is over half a perfect crystal's. Glassy ones have 0.15 to 0.4 of it, and some lie between.", "The hybrid's gaps of these glasses can miss those of real films by about 2 eV either way. Silica's is 9.9 eV against a measured 8.9 (Afanas'ev and Stesmans, 2000)."], "quench_ps": 15.0, "partly_crystallised": false, "density_g_cm3": 5.784, "optical_permittivity_zz": 4.017, "gap_ev": {"r2scan": 3.942, "hse06": 5.018, "dielectric_dependent_pbe0": 5.778, "dielectric_dependent_pbe0_with_vibrations": 5.539}, "cations": {"Sc": {"anions_around": 5.824, "median_bond_angstrom": 2.109}, "Ta": {"anions_around": 5.882, "median_bond_angstrom": 1.977}}, "largest_force_left_ev_angstrom": 0.028, "structure_from_learned_potential": {"lattice_angstrom": [[11.237, 0.0, 0.0], [0.0, 11.237, 0.0], [0.0, 0.0, 11.237]], "sites_fractional": [["O", 0.0518, 0.3408, 0.6569], ["O", 0.1501, 0.8208, 0.9005], ["O", 0.1046, 0.3876, 0.287], ["O", 0.5081, 0.8676, 0.3826], ["Ta", 0.134, 0.1677, 0.9467], ["Ta", 0.7427, 0.7434, 0.1851], ["O", 0.7865, 0.3096, 0.6738], ["Ta", 0.6614, 0.0474, 0.0218], ["O", 0.5604, 0.7081, 0.8153], ["O", 0.0399, 0.7137, 0.5088], ["Sc", 0.2487, 0.886, 0.0377], ["O", 0.253, 0.2828, 0.8834], ["Ta", 0.9466, 0.0627, 0.431], ["O", 0.8644, 0.1003, 0.5805], ["O", 0.1734, 0.8758, 0.3917], ["Sc", 0.387, 0.3041, 0.6553], ["Sc", 0.0498, 0.7941, 0.2928], ["Ta", 0.2335, 0.0849, 0.6132], ["O", 0.6482, 0.4854, 0.7084], ["Sc", 0.5649, 0.6979, 0.3984], ["O", 0.6768, 0.6728, 0.0224], ["Ta", 0.6655, 0.503, 0.0788], ["O", 0.334, 0.9972, 0.5057], ["Sc", 0.5168, 0.4141, 0.3745], ["O", 0.0899, 0.0608, 0.5121], ["O", 0.5078, 0.6609, 0.5756], ["O", 0.442, 0.4166, 0.5303], ["O", 0.7335, 0.7493, 0.3539], ["O", 0.7045, 0.4118, 0.9457], ["O", 0.4134, 0.2408, 0.0569], ["O", 0.9812, 0.2362, 0.4087], ["O", 0.8955, 0.8116, 0.1725], ["O", 0.1278, 0.6361, 0.2723], ["Sc", 0.076, 0.3675, 0.4829], ["O", 0.6611, 0.8863, 0.1101], ["O", 0.1215, 0.218, 0.0997], ["O", 0.4962, 0.5247, 0.0481], ["O", 0.4974, 0.9875, 0.9702], ["O", 0.4037, 0.5647, 0.3249], ["O", 0.6305, 0.1763, 0.8982], ["Ta", 0.4227, 0.1973, 0.2211], ["Ta", 0.7048, 0.2347, 0.2787], ["Sc", 0.6991, 0.1705, 0.5525], ["Sc", 0.3619, 0.4094, 0.9862], ["O", 0.7985, 0.6126, 0.6089], ["O", 0.8769, 0.0631, 0.8035], ["O", 0.0238, 0.2905, 0.8755], ["Ta", 0.3516, 0.9041, 0.3622], ["O", 0.7865, 0.5743, 0.1778], ["Sc", 0.418, 0.1342, 0.899], ["Ta", 0.6331, 0.6592, 0.6803], ["O", 0.9148, 0.4538, 0.4849], ["O", 0.6989, 0.9175, 0.8819], ["O", 0.3895, 0.7477, 0.0078], ["O", 0.5686, 0.255, 0.6594], ["O", 0.834, 0.2861, 0.1945], ["O", 0.6186, 0.3923, 0.2087], ["O", 0.6037, 0.1411, 0.1601], ["Ta", 0.1365, 0.4096, 0.7935], ["Sc", 0.003, 0.2504, 0.231], ["O", 0.2076, 0.4994, 0.4616], ["O", 0.9238, 0.8938, 0.4163], ["O", 0.3253, 0.742, 0.4657], ["Sc", 0.9624, 0.972, 0.1121], ["O", 0.3516, 0.0492, 0.2558], ["O", 0.4733, 0.3556, 0.8394], ["O", 0.3599, 0.1266, 0.7249], ["O", 0.2888, 0.5289, 0.1292], ["Sc", 0.1901, 0.6629, 0.8354], ["Ta", 0.1826, 0.7869, 0.5477], ["O", 0.1113, 0.1091, 0.7506], ["O", 0.9176, 0.8628, 0.6925], ["O", 0.6507, 0.0378, 0.6557], ["O", 0.0573, 0.5536, 0.7918], ["O", 0.2427, 0.5103, 0.907], ["O", 0.2451, 0.6785, 0.6683], ["Ta", 0.7667, 0.4528, 0.5467], ["O", 0.1748, 0.9082, 0.6645], ["O", 0.7619, 0.1083, 0.374], ["Sc", 0.0469, 0.9419, 0.7958], ["O", 0.2705, 0.4379, 0.6888], ["Ta", 0.2209, 0.504, 0.292], ["O", 0.5625, 0.6811, 0.2142], ["O", 0.2463, 0.2367, 0.5487], ["O", 0.6495, 0.5319, 0.4435], ["O", 0.1174, 0.8824, 0.1509], ["O", 0.3349, 0.7953, 0.2181], ["Ta", 0.7674, 0.9555, 0.7344], ["Sc", 0.3435, 0.5634, 0.5603], ["Ta", 0.4064, 0.6536, 0.1519], ["Sc", 0.9443, 0.2087, 0.7203], ["O", 0.9824, 0.0693, 0.2578], ["Sc", 0.5648, 0.8065, 0.9611], ["O", 0.0388, 0.0257, 0.9602], ["O", 0.7066, 0.8101, 0.6366], ["O", 0.3457, 0.3325, 0.2742], ["O", 0.7067, 0.3213, 0.4364], ["O", 0.5302, 0.2228, 0.3522], ["Sc", 0.8694, 0.7693, 0.5405], ["O", 0.818, 0.0662, 0.0566], ["Ta", 0.6331, 0.3271, 0.7987], ["O", 0.2687, 0.0543, 0.9627]]}, "structure_after_r2scan": {"lattice_angstrom": [[11.405, -0.089, -0.302], [-0.089, 11.067, 0.131], [-0.302, 0.131, 11.221]], "sites_fractional": [["O", 0.0434, 0.3148, 0.6691], ["O", 0.1539, 0.8034, 0.8918], ["O", 0.1242, 0.3727, 0.2005], ["O", 0.4979, 0.8829, 0.3957], ["Ta", 0.1251, 0.1406, 0.9463], ["Ta", 0.7504, 0.7532, 0.1898], ["O", 0.7865, 0.3507, 0.7148], ["Ta", 0.6779, 0.0608, 0.0255], ["O", 0.6268, 0.7681, 0.7877], ["O", 0.0298, 0.7314, 0.4661], ["Sc", 0.2507, 0.8665, 0.0309], ["O", 0.242, 0.2794, 0.9088], ["Ta", 0.9286, 0.0896, 0.4459], ["O", 0.8444, 0.1842, 0.5663], ["O", 0.1627, 0.8844, 0.3651], ["Sc", 0.3877, 0.297, 0.6522], ["Sc", 0.0599, 0.7681, 0.2679], ["Ta", 0.2216, 0.0688, 0.6262], ["O", 0.602, 0.5023, 0.7549], ["Sc", 0.5935, 0.7343, 0.4226], ["O", 0.6777, 0.6844, 0.0285], ["Ta", 0.6722, 0.511, 0.0849], ["O", 0.2992, 0.9578, 0.5236], ["Sc", 0.5293, 0.4281, 0.3915], ["O", 0.0703, 0.0818, 0.5405], ["O", 0.4917, 0.6686, 0.578], ["O", 0.4359, 0.4201, 0.5305], ["O", 0.7586, 0.758, 0.3599], ["O", 0.7048, 0.418, 0.9589], ["O", 0.4155, 0.2444, 0.0664], ["O", 0.0054, 0.259, 0.3974], ["O", 0.9017, 0.8203, 0.1781], ["O", 0.1383, 0.62, 0.2405], ["Sc", 0.1113, 0.3447, 0.5122], ["O", 0.6684, 0.8958, 0.1148], ["O", 0.0906, 0.1483, 0.1067], ["O", 0.5062, 0.5333, 0.0492], ["O", 0.5102, 0.0031, 0.968], ["O", 0.4059, 0.5649, 0.3209], ["O", 0.6622, 0.1894, 0.9022], ["Ta", 0.4339, 0.1999, 0.2305], ["Ta", 0.7091, 0.2576, 0.2743], ["Sc", 0.6672, 0.1642, 0.5293], ["Sc", 0.3717, 0.413, 0.9798], ["O", 0.7981, 0.5982, 0.6448], ["O", 0.8724, 0.0336, 0.7572], ["O", 0.0214, 0.2732, 0.8849], ["Ta", 0.3416, 0.8985, 0.3531], ["O", 0.7949, 0.5829, 0.186], ["Sc", 0.4071, 0.1376, 0.9104], ["Ta", 0.6315, 0.6467, 0.6697], ["O", 0.9332, 0.4647, 0.5035], ["O", 0.7119, 0.9444, 0.8942], ["O", 0.4131, 0.7565, 0.0111], ["O", 0.5775, 0.2603, 0.6568], ["O", 0.8355, 0.3091, 0.1951], ["O", 0.6148, 0.4048, 0.2183], ["O", 0.6108, 0.1573, 0.1616], ["Ta", 0.1377, 0.3903, 0.7991], ["Sc", 0.0013, 0.2474, 0.2235], ["O", 0.208, 0.4748, 0.4315], ["O", 0.885, 0.9349, 0.494], ["O", 0.3078, 0.7384, 0.4436], ["Sc", 0.9809, 0.9869, 0.1219], ["O", 0.3515, 0.0567, 0.2666], ["O", 0.4656, 0.3254, 0.8416], ["O", 0.3534, 0.1199, 0.7331], ["O", 0.3068, 0.5306, 0.1132], ["Sc", 0.1819, 0.6542, 0.8077], ["Ta", 0.1735, 0.7991, 0.5264], ["O", 0.1203, 0.0893, 0.7682], ["O", 0.8884, 0.8151, 0.7142], ["O", 0.658, 0.0208, 0.6358], ["O", 0.054, 0.5319, 0.7989], ["O", 0.2665, 0.5111, 0.8743], ["O", 0.2241, 0.666, 0.6347], ["Ta", 0.7927, 0.4478, 0.5598], ["O", 0.1434, 0.8906, 0.6619], ["O", 0.7571, 0.1225, 0.3701], ["Sc", 0.0245, 0.921, 0.7896], ["O", 0.246, 0.4077, 0.6711], ["Ta", 0.2277, 0.4828, 0.2626], ["O", 0.5763, 0.6889, 0.2339], ["O", 0.2547, 0.2159, 0.5424], ["O", 0.6515, 0.5519, 0.4867], ["O", 0.1205, 0.8729, 0.1359], ["O", 0.3416, 0.7986, 0.2116], ["Ta", 0.7471, 0.9152, 0.73], ["Sc", 0.3365, 0.5715, 0.5298], ["Ta", 0.4252, 0.6542, 0.1569], ["Sc", 0.9156, 0.2101, 0.7338], ["O", 0.9672, 0.0645, 0.2839], ["Sc", 0.5762, 0.8232, 0.9546], ["O", 0.0191, 0.0029, 0.947], ["O", 0.6941, 0.7946, 0.5776], ["O", 0.3572, 0.3331, 0.2788], ["O", 0.7098, 0.345, 0.4356], ["O", 0.5426, 0.2214, 0.3687], ["Sc", 0.8646, 0.7614, 0.5329], ["O", 0.8306, 0.0831, 0.0733], ["Ta", 0.6332, 0.333, 0.8049], ["O", 0.2678, 0.0426, 0.9731]]}, "run_times": ["r²SCAN and HSE06 on the channel's crystal in our DFT code (8 atoms): 40 s on 16 vCPUs (AMD EPYC).", "melt, quench and vibrations of the glass with PET-MAD, 6 runs (102 atoms): 1,487 to 1,581 s each on 4 vCPUs (AMD EPYC).", "r²SCAN relaxation of the glass in our DFT code, 6 runs (102 atoms): 207 to 460 s each on 16 vCPUs (AMD EPYC).", "levels of the glass in our DFT code, once with HSE06 and twice with dielectric-dependent PBE0, 6 runs (102 atoms): 228 to 411 s each on 16 vCPUs (AMD EPYC).", "melt and quench of the insulator on the channel with PET-MAD, 10 runs (224 atoms): 568 to 1,535 s each on 16 vCPUs (AMD EPYC, Intel Xeon).", "r²SCAN relaxation of the stack in our DFT code, 10 runs (224 atoms): 166 to 635 s each on 16 vCPUs (AMD EPYC, Intel Xeon)."]}